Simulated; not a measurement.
{"formula": "KNa2Sb", "space_group": "Fm-3m", "property": "phonon spectrum", "method": {"name": "harmonic phonons by finite displacements in r²SCAN+rVV10", "program": "The DFT code for the forces and phonopy 4.13 for the interpolation, with our own scripts for the force constants and sums", "known_error": "In our tests of r²SCAN on insulators without moments, the highest optical frequency at Γ, without any longitudinal shift, was typically 1.3% from the measured one (91 crystals) and the entropy at 298 K 1.2% (62), with nine in ten within about 6 and 4%, but one soft polar mode was 30% too low."}, "notes": ["The force constants are from frozen waves at 8 distinct wavevectors, on a superlattice that is at least 21 Å across.", "The LO–TO splitting is from Born charges and ε∞ found by perturbation theory with r²SCAN.", "The optical frequencies at Γ are without the shift of the longitudinal modes.", "The sums over the modes are given whether or not the crystal survives to each temperature, and leave out anharmonicity and thermal expansion.", "An instability between the calculated wavevectors could be missed, as could a weak one to a uniform strain.", "The Debye temperature is that of a Debye spectrum with the same mean frequency, and can lie far from the usual one, which rests on the sound waves.", "The dispersion's lines are in the reciprocal axes of the conventional cell, and run from Γ up to the wave that doubles the primitive cell. A point with * is interpolated, which is least sure for the lowest branches, and can make a real mode imaginary. At ζ = 0 the longitudinal modes have their shift for that direction.", "The values leave out spin–orbit coupling.", "The remaining notes are on the crystal's structure and ground state.", "The gap in r²SCAN+rVV10 is typically 20 to 30% too narrow, by our tests.", "With spin–orbit coupling a gap in r²SCAN+rVV10 is usually too narrow, so it needn't be nearer the real one than the gap without."], "values": {"has_imaginary_modes": false, "highest_frequency_cm-1": 191, "optical_frequencies_at_gamma_cm-1": [99, 99, 99, 150, 150, 150, 153, 153, 153], "highest_longitudinal_frequency_at_gamma_cm-1": 167, "frequencies_at_zone_boundary_cm-1": {"X": [60, 60, 79, 79, 92, 113, 120, 122, 122, 177, 177, 185], "L": [65, 65, 70, 70, 81, 95, 140, 142, 142, 164, 164, 184]}, "dispersion_cm-1": {"(ζ, 0, 0)": {"ζ = 0": [0, 0, 0, 99, 99, 127, 150, 150, 153, 153, 153, 167], "ζ = 1/4*": [27, 27, 38, 92, 92, 125, 144, 144, 149, 161, 161, 169], "ζ = 1/2": [51, 51, 68, 81, 81, 119, 135, 135, 138, 170, 170, 175], "ζ = 3/4*": [64, 64, 73, 73, 87, 114, 126, 127, 127, 175, 175, 182], "ζ = 1": [60, 60, 79, 79, 92, 113, 120, 122, 122, 177, 177, 185]}, "(ζ, ζ, 0)": {"ζ = 0": [0, 0, 0, 99, 99, 127, 150, 150, 153, 153, 153, 167], "ζ = 1/4*": [29, 38, 56, 87, 96, 106, 140, 148, 155, 159, 163, 170], "ζ = 1/2": [50, 70, 77, 83, 88, 89, 128, 137, 149, 161, 164, 184], "ζ = 3/4*": [58, 71, 80, 83, 86, 93, 122, 127, 144, 158, 174, 189], "ζ = 1": [60, 60, 79, 79, 92, 113, 120, 122, 122, 177, 177, 185]}, "(ζ, ζ, ζ)": {"ζ = 0": [0, 0, 0, 99, 99, 127, 150, 150, 153, 153, 153, 167], "ζ = 1/8*": [20, 20, 37, 96, 96, 115, 148, 148, 156, 156, 160, 166], "ζ = 1/4": [38, 38, 69, 90, 90, 95, 144, 144, 152, 160, 160, 177], "ζ = 3/8*": [53, 53, 81, 81, 83, 90, 142, 142, 142, 163, 163, 183], "ζ = 1/2": [65, 65, 70, 70, 81, 95, 140, 142, 142, 164, 164, 184]}}, "density_of_states": {"bin_width_cm-1": 10, "percent_of_modes": [0, 0, 0, 1, 2, 4, 9, 13, 12, 7, 2, 1, 7, 8, 8, 4, 12, 4, 6, 0]}, "mean_frequency_cm-1": 115, "mean_frequency_by_element_cm-1": {"K": 103, "Na": 138, "Sb": 80}, "debye_temperature_of_the_mean_frequency_K": 220, "widest_gap_cm-1": 0, "zero_point_energy_meV_per_atom": 21.4, "vibrational_free_energy_meV_per_atom": {"50 K": 20, "100 K": 14, "200 K": -12, "298 K": -51, "600 K": -212, "1000 K": -486}, "vibrational_entropy_J_per_K_mol_atoms": {"50 K": 6.3, "100 K": 17.3, "200 K": 32.5, "298 K": 42.0, "600 K": 59.2, "1000 K": 71.9}, "isochoric_heat_capacity_J_per_K_mol_atoms": {"50 K": 11.6, "100 K": 19.7, "200 K": 23.4, "298 K": 24.2, "600 K": 24.8, "1000 K": 24.9}, "isochoric_specific_heat_at_298_K_J_per_g_K": 0.469, "mean_on_site_force_constant_N_per_m": {"K": 29, "Na": 28, "Sb": 49}, "rms_displacement_along_one_axis_at_298_K_Å": {"K": 0.17, "Na": 0.161, "Sb": 0.116}, "rms_displacement_along_one_axis_at_0_K_Å": {"K": 0.07, "Na": 0.077, "Sb": 0.044}}, "structure": {"cell": {"a": 7.669}, "sites": [["K", "4a", 0, 0, 0], ["Na", "8c", 0.25, 0.25, 0.25], ["Sb", "4b", 0.5, 0.5, 0.5]], "relaxed_in": "r²SCAN+rVV10", "starting_structure": "a calculated one from the Materials Project"}, "ground_state": {"method": "r²SCAN+rVV10", "program": "dft", "energy_above_hull_meV_per_atom": 0, "magnetic_order": "none"}, "notes_on_the_results": {"notes": ["The zone's boundary is listed only where a wave doubles the cell. The softest mode there has 60% of its kinetic energy on K, 30% on Na and 11% on Sb, and moves the atoms mostly across the wavevector. K moves furthest.", "The spectrum has no gap wider than 6 cm⁻¹."]}, "run_times": {"this_property": ["r²SCAN+rVV10 single point, 3 runs (4 atoms, 256 k-points): 7 to 19 s each on 4 vCPUs (AMD EPYC), summing to 45 s.", "r²SCAN+rVV10 single point, 16 runs: from 9 s (8 atoms, 128 k-points) to 22 s (16 atoms, 64 k-points) on 16 vCPUs (AMD EPYC), summing to 4.0 min.", "r²SCAN DFPT permittivity and Born charges with their ground state (4 atoms, 6×6×6 k-mesh, further k-points of its own for the field's response): 23 s on 4 vCPUs (AMD EPYC).", "phonopy, phonon spectrum and thermal properties from given force constants (4 atoms): 2 s on 4 vCPUs (AMD EPYC).", "phonopy, phonon density of states from given force constants (4 atoms): 2 s on 4 vCPUs (AMD EPYC).", "phonopy, phonon dispersion from given force constants (4 atoms): 2 s on 4 vCPUs (AMD EPYC).", "Together these used 70 vCPU-minutes."]}}